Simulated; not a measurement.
{"step": "SiI* → I* + Si*", "face": "C49-TiSi₂(021)", "about": "Part of a network of reactions for the thermal atomic layer deposition of TiSi2 on itself. The slab was cut from the crystal at rev-vdW-DF2's lattice (a = 3.537, b = 13.585, c = 3.572 Å), and is 8.6 Å thick, with its lowest 56% of atoms held and Si outermost. In rev-vdW-DF2 it had the lowest surface energy, by only 0.1%, of 34 endings of 9 low-index faces that aren't polar, each in its smallest cell, at chemical potentials midway between those of the film's equilibria with its two neighbouring solids. In rev-vdW-DF2's tests of this slab with Cl, CO and an adatom, a finer k-mesh than the energies' moved an energy of adsorption by up to 0.010 eV (0.7%), a wider cell (where the site was the same) by 0.01 eV (0.8%), and more held layers by 0.04 eV (3.3%), where the percentages are of those energies' mean size. By rev-vdW-DF2's static energies this ending would take up more Si even at the film's Si-poor limit, so a lone fragment here binds to a face that would probably be partly covered. The solid TiSi2 of a cycle's reactions is the usual form, against which this one's static energy is -0.015 eV an atom in rev-vdW-DF2. The film is taken to be this form of the crystal, though it may grow in another, or be amorphous.", "method": "Plane-wave PAW DFT in our DFT code. rev-vdW-DF2 made the structures and vibrations, from starts that learned potentials proposed, and r²SCAN+rVV10, optB88-vdW and RPBE are single points on those structures. optB88-vdW is close kin to rev-vdW-DF2, so their agreement shows little, and RPBE has no dispersion, so it binds large fragments too weakly. A star marks what is adsorbed. Each fragment is alone in its cell on a clean face, where a film that grows is crowded and rough. Energies are electronic, with no zero-point energy unless they say so. The slab is Ti30Si60, with its lowest 50 atoms held, in a cell of 1.36 nm² by 25 Å, with a dipole correction. Its k-mesh is 2×2 shifted for structures and 3×3 for energies, which are extrapolated from a Gaussian smearing of 0.2 eV. Each energy had a search for lower electronic states. rev-vdW-DF2's also tested for a magnet, and the other methods have spin only where it found one. Wavenumbers are with the slab held still, so by the reduced mass the stretch of a bond to one of its atoms is too low, by up to about half where that atom is much the lighter. Reactants and products are each at their lowest found, and apart, from runs that aren't among those timed here. Atoms count as bonded within 1.22 times the sum of their covalent radii plus 0.1 Å, and hollows of different stacking aren't told apart.", "search": "The learned potential PET-MAD began 18 scans and 40 guesses with the bonds half made, and refined the lowest, which it also tried at 24 other places. Another learned potential climbed from 32 copies of the lowest tops. DFT tried 4 of the lowest paths, and a lower one may exist. Moves between sites and conformers are taken to be faster than the step. One calculator jumped between all these structures, which is the likely cause of any warning on its trajectory's energy.", "known_errors": ["Against 15 barriers of small molecules on Ru, Rh, Ir and NiAl, derived from measurements (three are those of functionals that match molecular beams, one of them RPBE), the mean absolute error was 0.41 eV (46% of the mean size) in rev-vdW-DF2, 0.50 (55%) in r²SCAN+rVV10, 0.35 (39%) in optB88-vdW and 0.16 (18%) in RPBE. On average rev-vdW-DF2 put the 7 from the gas 0.56 eV (77%) too low, the 5 splittings on the surface 0.29 eV (31%) too low and the 3 recombinations 0.28 eV (22%) too high. In rev-vdW-DF2, 29 differences between them of over 0.2 eV (0.87 on average) were 58% off, and 86% had the right sign. So rev-vdW-DF2 missed our pass mark (0.2 eV and 25%, with differences under 50% off and 85% right in sign). RPBE met it. Trends between faces are barely tested. No measured case had a halogen, a precursor or a large ligand, or was on Mo or a silicide.", "A random 162 steps were searched again on PET-MAD alone, about three times as hard and from another seed. In rev-vdW-DF2 its top was over 0.1 eV lower (about 14% of a typical barrier) in 24, and that much higher in 11. Only 10 of the lower ones were converged saddles that lead to the products, and those were at most 0.5 eV lower.", "As a test of the program alone, VASP made r²SCAN+rVV10 single points on the same structures for 1099 steps of smaller fragments without spin. Its barriers differed from our DFT code's by a mean 0.004 eV (0.6% of their mean size), and by at most 0.03."], "outcome": "The top is a saddle that was converged on DFT's forces, with a negative curvature along its mode. DFT relaxations from its two sides gave the structures before and after it. Those could stop at 0.05 eV/Å, so either may be a shelf and no true minimum.", "top_above_the_reactants_eV": {"rev-vdW-DF2": 0.41, "r²SCAN+rVV10": 0.48, "optB88-vdW": 0.43, "RPBE": 0.48, "range": "0.07 eV, 16% of their mean size (0.07 eV without RPBE)"}, "reaction_energy_eV": {"rev-vdW-DF2": -0.3, "r²SCAN+rVV10": -0.35, "optB88-vdW": -0.33, "RPBE": -0.04, "range": "0.31 eV, 122% of their mean size (0.05 eV without RPBE)", "signs": "agree"}, "rates": {"about": "By transition-state theory, at kT/h over the highest in free energy of the top and the two sides, with no tunnelling, diffusion or count of equivalent paths. Where two fragments meet, a constant is per site, and is to be multiplied by both coverages. The adsorbate's atoms vibrate harmonically on a rigid slab, with imaginary modes and those under 50 cm⁻¹ raised to that, which understates the entropy of what is loosely bound.", "°C": [200, 300, 400], "forward": {"rev-vdW-DF2_zero_point_change_to_the_top_eV": -0.01, "rev-vdW-DF2_prefactor_over_the_top_at_300_°C_per_s": "2.0e+12", "log10_rate_constant_per_s": {"rev-vdW-DF2": [8.1, 8.8, 9.4], "r²SCAN+rVV10": [7.4, 8.2, 8.9], "optB88-vdW": [7.8, 8.6, 9.2], "RPBE": [7.3, 8.2, 8.8], "range": [0.8, 0.6, 0.6], "range_without_RPBE": [0.7, 0.6, 0.5]}}, "backward": {"rev-vdW-DF2_zero_point_change_to_the_top_eV": -0.01, "rev-vdW-DF2_prefactor_over_the_top_at_300_°C_per_s": "1.3e+12", "log10_rate_constant_per_s": {"rev-vdW-DF2": [4.7, 6.0, 6.9], "r²SCAN+rVV10": [3.4, 5.0, 6.0], "optB88-vdW": [4.1, 5.5, 6.5], "RPBE": [6.7, 7.7, 8.3], "range": [3.3, 2.7, 2.3], "range_without_RPBE": [1.3, 1.0, 0.9]}}}, "in_rev-vdW-DF2": {"apart": {"SiI*": "Si to 4 Si and 2 Ti", "I*": "I to 1 Si and 1 Ti", "Si*": "Si to 2 Si and 2 Ti"}, "along_the_path": {"before": {"eV_against_the_top_on_the_structures_mesh": -0.39, "parting_Si1–I2_Å": 2.49, "bonded": "Si to 4 Si and 2 Ti"}, "top": {"eV_against_the_top_on_the_structures_mesh": 0.0, "parting_Si1–I2_Å": 3.19, "bonded": "Si to 4 Si and 2 Ti; I to 1 Si"}, "after": {"eV_against_the_top_on_the_structures_mesh": -0.03, "parting_Si1–I2_Å": 3.72, "bonded": "Si to 4 Si and 2 Ti; I to 1 Si"}}, "at_the_top": {"bonds_to_the_slab_Å": {"Si1–Si(s)": [2.55, 2.55, 2.66, 2.67], "Si1–Ti(s)": [2.65, 2.65], "I2–Si(s)": [2.64]}, "bader_charge_e": -0.51, "bader_charges_e": {"Si1": -0.14, "I2": -0.37}, "work_function_eV": {"clean": 4.95, "with_it": 4.99}, "d_band_centre_of_the_bonded_atoms_when_clean_eV": 1.01, "largest_move_of_a_slab_atom_Å": 0.13, "wavenumbers_cm-1": "23i 28 105 157 177 227", "structure_Å": "Si1 0.00 0.00 0.58; I2 1.54 1.78 2.74; Si(s) -0.55 -0.63 -1.96; Ti(s) -0.69 1.92 -1.11; Ti(s) 2.00 -0.41 -1.11; Si(s) -2.37 -0.10 -0.37; Si(s) 0.23 -2.36 -0.37; Si(s) 1.71 1.97 0.11"}}, "run_times": ["a search for a fragment's poses with the learned potential PET-MAD (92 atoms): 151 s on 16 vCPUs (AMD EPYC).", "a search for a step's saddles with the learned potential PET-MAD (92 atoms): 841 s on 16 vCPUs (Intel Xeon).", "rev-vdW-DF2 search for a saddle and its ends in our DFT code, with the learned potential PET-MAD choosing the steps, 2 runs (92 atoms): 261 to 2,596 s each on 16 vCPUs (AMD EPYC, Intel Xeon).", "rev-vdW-DF2 relaxation of a slab in our DFT code (90 atoms): 52 s on 16 vCPUs (Intel Xeon).", "rev-vdW-DF2 single point on a slab in our DFT code, with a search for lower electronic states, 3 runs (90 to 92 atoms): 31 to 283 s each on 16 vCPUs (AMD EPYC, Intel Xeon).", "r²SCAN+rVV10 single point on a slab in our DFT code, with a search for lower electronic states, 2 runs (90 to 92 atoms): 119 to 121 s each on 16 vCPUs (AMD EPYC).", "optB88-vdW single point on a slab in our DFT code, with a search for lower electronic states, 2 runs (90 to 92 atoms): 33 to 155 s each on 16 vCPUs (AMD EPYC, Intel Xeon).", "RPBE single point on a slab in our DFT code, with a search for lower electronic states, 2 runs (90 to 92 atoms): 44 to 55 s each on 16 vCPUs (AMD EPYC, Intel Xeon).", "searches for saddles and their ends with a learned potential, and not DFT (92 atoms): 20 s on one shared H100.", "rev-vdW-DF2 force constants of an adsorbate by finite differences in our DFT code (92 atoms): 175 s on 16 vCPUs (AMD EPYC)."]}